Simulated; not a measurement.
{"fragment": "SiHCl3", "formula": "SiHCl3", "covered_by": "CH3CH(CH3)O*, 6 in the cell, or 4.4 a nm²", "face": "C54-TiSi₂(111)", "about": "Part of a network of reactions for the thermal atomic layer deposition of TiSi2 on itself. The slab was cut from the crystal at rev-vdW-DF2's lattice (a = 4.805, b = 8.267, c = 8.541 Å), and is 6.9 Å thick, with its lowest 42% of atoms held and Si outermost. In rev-vdW-DF2 it had the lowest surface energy of 26 endings of 9 low-index faces that aren't polar, each in its smallest cell, at chemical potentials midway between those of the film's equilibria with its two neighbouring solids. In rev-vdW-DF2's tests of this slab with Cl, CO and an adatom, a finer k-mesh than the energies' moved an energy of adsorption by up to 0.01 eV (1.1%), a wider cell (where the site was the same) by 0.006 eV (0.5%), and more held layers by 0.04 eV (3.5%), where the percentages are of those energies' mean size. The film is taken to be this form of the crystal, though it may grow in another, or be amorphous.", "method": "Plane-wave PAW DFT in our DFT code. rev-vdW-DF2 made the structures and vibrations, from starts that learned potentials proposed, and r²SCAN+rVV10, optB88-vdW and RPBE are single points on those structures. optB88-vdW is close kin to rev-vdW-DF2, so their agreement shows little. RPBE has no dispersion, so it binds large fragments too weakly, to the slab and to each other. A star marks what is adsorbed. Energies are electronic, with no zero-point energy unless they say so. PET-MAD ran with D3 dispersion. The slab is Ti24Si48, with its lowest 30 atoms held, in a cell of 1.36 nm² by 27.5 Å, with a dipole correction. Its k-mesh is 2×2 shifted for structures and 3×3 for energies, which are extrapolated from a Gaussian smearing of 0.2 eV. Each energy had a search for lower electronic states. rev-vdW-DF2's also tested for a magnet, and the other methods have spin only where it found one. In a bond or a structure the slab's atoms are marked (s) and the layer's (l), and z is from the slab's highest atom under the layer alone. Atoms count as bonded within 1.22 times the sum of their covalent radii plus 0.1 Å, and hollows of different stacking aren't told apart. Wavenumbers are with the slab held still, so by the reduced mass the stretch of a bond to one of its atoms is too low, by up to about half where that atom is much the lighter. The layer is held still too, so the stretch of a heavy atom's bond to one of its light atoms can be several times too low. The layer's copies are spectators, and whatever the equation names is added to them. Every structure has that same count, which stay whole on the slab but are arranged anew, and its energy is taken against the layer alone, as its own search arranged it, which needn't be the lowest way. What is added can squeeze the spectators into the rest of a small cell, which can cost more than on a wide face at this coverage. Only a metal atom that is added, bare or in a complex, may bond to spectators, and not if one of its ligands is their like. Any other bond to one counts as another species, and so as another step. Whether such a layer would form, or last at a process's temperature, isn't tested here.", "the_layer_alone_in_rev-vdW-DF2": {"copies_by_their_bonds": {"O to 1 Si": 3, "O to 1 Si and 1 Ti": 3}, "it_rebuilds_the_face": "It moves atoms of the slab by up to about 1.1 Å."}, "known_errors": ["Against 9 binding energies of H, O and small molecules on Ru, Rh and Ir, derived from measurements, the mean absolute error was 0.33 eV (29% of the mean size) in rev-vdW-DF2, 0.49 (43%) in r²SCAN+rVV10, 0.33 (29%) in optB88-vdW and 0.29 (25%) in RPBE. In rev-vdW-DF2, all of them were too strong. RPBE's error is mostly that of NH₃ and two alkanes, which it binds too weakly or not at all. In rev-vdW-DF2, 7 differences between them of over 0.2 eV (0.61 on average) were 25% off, and 100% had the right sign. So rev-vdW-DF2 missed our pass mark (0.2 eV and 25%, with differences under 50% off and 85% right in sign). Trends between faces are barely tested. No measured case had a halogen, a precursor or a large ligand, or was on Mo or a compound.", "That check is of clean faces. Among spectators only two values were checked, water's binding among O on Ru and CO's barrier to burning among O on Rh (with 0.44 of a layer, against the measured 0.5), and the mean absolute error was 0.18 eV (20% of the mean size) in rev-vdW-DF2, 0.33 (37%) in r²SCAN+rVV10, 0.18 (21%) in optB88-vdW and 0.27 (30%) in RPBE. These are too few for a pass.", "A lower arrangement may exist. A fragment that is no step's reactant has seldom had such a start.", "Of 161 random states and tops on covered faces, a search twice as long from another seed found one lower by over 0.1 eV for 29 (18%), by 1.12 eV at most, and only a higher one for 25. It found one for 1 of the 2 that had none.", "In 14 random cases with no spin in the narrower cells, VASP's r²SCAN+rVV10 gave the saddles' heights over their two ends within 0.008 eV of this program's on average (1.0% of their mean size), and 0.04 eV at worst."], "search": "The learned potential PET-MAD relaxed 112 starts, and then 64 changes to the lowest. The starts brought the free molecule down onto the layer or into a hole in it, or took its poses from the clean face, so a lower form may lie behind a barrier. One more had DFT's state on the clean face, held while the spectators settled. Some were set aside, as one of the slab's atoms left its site (12 starts); it bonded to a spectator (1 start). Another learned potential relaxed the lowest again. DFT relaxed 7 of the proposed structures.", "reaction": "SiHCl3(g) → SiHCl3*", "its_energy_eV": {"covered": {"rev-vdW-DF2": -0.29, "r²SCAN+rVV10": -0.3, "optB88-vdW": -0.42, "RPBE": 0.14, "range": "0.56 eV, 195% of their mean size (0.13 eV without RPBE)", "signs": "differ, but only by RPBE's"}, "clean": {"rev-vdW-DF2": -0.37, "r²SCAN+rVV10": -0.38, "optB88-vdW": -0.48, "RPBE": 0.21}}, "rise_from_the_clean_face_eV": {"rev-vdW-DF2": 0.08, "r²SCAN+rVV10": 0.08, "optB88-vdW": 0.05, "RPBE": -0.07, "range": "0.15 eV, of values near zero (0.03 eV without RPBE)", "signs": "differ, but only by RPBE's"}, "in_rev-vdW-DF2": {"bonded": "it lies clear of the slab", "bonded_on_the_clean_face": "no bond to the slab", "bonds_to_the_slab_Å": "none, and the nearest contact is 6.49 Å", "own_bonds_Å": {"Cl1–Si2": 2.04, "Si2–H3": 1.48, "Si2–Cl4": 2.04, "Si2–Cl5": 2.04}, "bader_charge_e": 0.0, "bader_charges_e": {"Cl1": -0.73, "Si2": 2.81, "H3": -0.62, "Cl4": -0.73, "Cl5": -0.73}, "work_function_eV": {"the_layer_alone": 3.12, "with_it": 2.91}, "wavenumbers_cm-1": "10 16 23 37 39 41 164 165 238 470 567 568 770 771 2236", "to_the_nearest_spectators_Å": ["Cl5–H(l) 3.07", "Cl4–H(l) 3.08", "Cl4–H(l) 3.12"], "structure_Å": "Cl1 0.00 0.00 6.00; Si2 1.98 0.25 6.44; H3 2.17 0.16 7.90; Cl4 2.60 2.09 5.79; Cl5 3.08 -1.21 5.52; H(l) 1.99 -2.48 2.95; H(l) 1.06 1.33 3.23; H(l) 2.70 3.61 3.07"}, "doubts": ["Some of these results are doubtful; see the notes after them."], "notes_on_the_results": {"doubts": ["SiHCl3*, with the layer, moves an atom of the slab by about 1.12 Å, so it doesn't simply lie on the face as that was cut.", "SiHCl3* on the clean face has a pose 0.34 eV lower in rev-vdW-DF2 that counts as broken, though its Si–H distance is only 2.05 Å, so its energy depends on where a bond is taken to end.", "In rev-vdW-DF2 3 of 5 starts of SiHCl3* on the clean face didn't stay as they were. The lowest of those became SiCl3* + H*, 0.34 eV below the given state, which may be short-lived."]}, "run_times": ["a search for a fragment's layers with the learned potential PET-MAD (204 atoms): 7,792 s on 16 vCPUs (AMD EPYC).", "anneals by molecular dynamics, and relaxations with a learned potential, and not DFT (138 atoms): 134 s on one shared H100.", "relaxations with a learned potential, and not DFT, 2 runs (138 to 143 atoms): 3 s each on one shared H100.", "rev-vdW-DF2 relaxation of a slab in our DFT code, 12 runs (138 to 143 atoms): 129 to 1,401 s each on 16 vCPUs (AMD EPYC, Intel Xeon).", "rev-vdW-DF2 single point on a slab in our DFT code, with a search for lower electronic states, 8 runs (138 to 143 atoms): 39 to 693 s each on 16 vCPUs (AMD EPYC, Intel Xeon).", "a search for a fragment's poses with the learned potential PET-MAD (77 atoms): 491 s on 16 vCPUs (AMD EPYC).", "a search for a fragment's poses among spectators with the learned potential PET-MAD (143 atoms): 3,655 s on 16 vCPUs (Intel Xeon).", "a search for spectators' places around a held fragment with the learned potential PET-MAD (143 atoms): 571 s on 16 vCPUs (AMD EPYC).", "r²SCAN+rVV10 single point on a slab in our DFT code, with a search for lower electronic states, 5 runs (138 to 143 atoms): 151 to 217 s each on 16 vCPUs (AMD EPYC).", "optB88-vdW single point on a slab in our DFT code, with a search for lower electronic states, 5 runs (138 to 143 atoms): 57 to 141 s each on 16 vCPUs (AMD EPYC, Intel Xeon).", "RPBE single point on a slab in our DFT code, with a search for lower electronic states, 5 runs (138 to 143 atoms): 35 to 66 s each on 16 vCPUs (AMD EPYC, Intel Xeon).", "rev-vdW-DF2 force constants of an adsorbate by finite differences in our DFT code (143 atoms): 536 s on 16 vCPUs (AMD EPYC).", "rev-vdW-DF2 relaxation with a molecule's height held in our DFT code, with the learned potential PET-MAD choosing the steps, 2 runs (143 atoms): 190 to 222 s each on 16 vCPUs (Intel Xeon)."]}